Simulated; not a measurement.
{"series": "The resistivity of foreign atoms on the Ru site of Ru2Al3", "what_changes": "the foreign element", "about": "These values are gathered from the members' own records, and the series may have further members that aren't given here. A pair of members is compared in the methods that have both. The methods disagree on it if two put it in opposite orders, each by more than any stated margin, and it's otherwise too close to tell if one is within that margin. Signs are counted likewise. A percentage is null where the mean size is within the margin. Agreement between methods doesn't show that they're right.", "quantities": [{"quantity": "the added resistivity in the dilute limit, in µΩ·cm per at.%, as a mean over directions", "methods_and_checks": ["The cold residual resistivity of a lone relaxed defect, by plane-wave PAW DFT, with no spin–orbit coupling. This method passed its lab check on elemental metals. The main method differed from the measured residual resistivities of 67 solutes and vacancies, in 12 elemental metals, by 30% on average, where our limit for passing is 35%. The 6 vacancies were off by a factor of 1.6 on average (5 too high), and the 12 solutes in cobalt by a factor of 1.6 on average (11 too low). The worst was a magnetic solute, too low by a factor of 4.9 in r²SCAN, but within a quarter in three other functionals. The main method differed from 6 less certain values, among them Ru's only two, by a factor of 2.3 on average. We found no measurement for Rh, Ir or a compound."], "members": [{"member": "C bound to a vacancy on the Ru site", "note": "In r²SCAN it's only metastable, since the same atoms are 0.44 eV lower as a pair: C at a vacancy of Al, near Al on the Ru site.", "r²SCAN": 71.1, "PBEsol": 69.4, "RPBE": 70.9, "LAK": 73.3}, {"member": "N bound to a vacancy on the Ru site", "r²SCAN": 54.0, "PBEsol": 52.0, "RPBE": 52.8, "LAK": 56.4}, {"member": "O bound to a vacancy on the Ru site", "r²SCAN": 42.3, "PBEsol": 39.4, "RPBE": 40.4, "LAK": 45.3}, {"member": "F bound to a vacancy on the Ru site", "r²SCAN": 39.6, "PBEsol": 36.5, "RPBE": 37.7, "LAK": 42.7}, {"member": "Mg", "r²SCAN": 31.8, "PBEsol": 31.3, "RPBE": 32.1, "LAK": 32.6}, {"member": "Si", "note": "In r²SCAN it lies 0.9 eV above two separate defects, Si on the Al site 4e and Al on the Ru site, so it's probably only metastable against parting into those.", "r²SCAN": 56.3, "PBEsol": 55.5, "RPBE": 56.9, "LAK": 57.9}, {"member": "Cl bound to a vacancy on the Ru site", "note": "In r²SCAN it's only metastable, since the same atoms are 0.20 eV lower as a pair: Cl on one of Al's sites, near Al on the Ru site. But that pair is the higher in RPBE. Another form lies within 0.04 eV, and may be the real one.", "r²SCAN": 61.9, "PBEsol": 58.6, "RPBE": 59.8, "LAK": 65.2}, {"member": "Ti", "r²SCAN": 28.1, "PBEsol": 28.7, "RPBE": 28.8, "LAK": 28.6}, {"member": "Co", "note": "Its final runs have a smearing of 0.03 eV, in place of our usual 0.1, unless this note says otherwise.", "r²SCAN": 3.4, "PBEsol": 3.32, "RPBE": 3.32, "LAK": 3.63}, {"member": "Ni", "r²SCAN": 8.79, "PBEsol": 8.71, "RPBE": 8.8, "LAK": 8.91}, {"member": "Cu", "r²SCAN": 17.6, "PBEsol": 17.5, "RPBE": 17.8, "LAK": 18.0}, {"member": "W", "note": "In r²SCAN it lies 0.2 eV above two separate defects, W on the Al site 2a and Al on the Ru site, so it's probably only metastable against parting into those.", "r²SCAN": 33.8, "PBEsol": 37.1, "RPBE": 36.5, "LAK": 31.4}], "agreement": {"margin": 0.1, "all methods": {"on_each_member's_sign": {"agree": 12, "disagree": 0}, "on_each_pair's_order": {"agree": 64, "disagree": 2}}, "PBEsol against r²SCAN": {"on_each_member's_sign": {"agree": 12, "disagree": 0}, "on_each_pair's_order": {"agree": 65, "disagree": 1}, "mean_difference": -0.888, "mean_absolute_difference_as_percent_of_the_mean_size": 4.1, "mean_absolute_difference_in_changes_between_members_as_percent_of_their_mean_size": 8.5}, "RPBE against r²SCAN": {"on_each_member's_sign": {"agree": 12, "disagree": 0}, "on_each_pair's_order": {"agree": 66, "disagree": 0}, "mean_difference": -0.239, "mean_absolute_difference_as_percent_of_the_mean_size": 2.6, "mean_absolute_difference_in_changes_between_members_as_percent_of_their_mean_size": 6.2}, "LAK against r²SCAN": {"on_each_member's_sign": {"agree": 12, "disagree": 0}, "on_each_pair's_order": {"agree": 65, "disagree": 1}, "mean_difference": 1.27, "mean_absolute_difference_as_percent_of_the_mean_size": 4.5, "mean_absolute_difference_in_changes_between_members_as_percent_of_their_mean_size": 7.5}}}]}